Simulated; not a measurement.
{"series": "ZrO2 with n Ce on cation sites, in a cell of 32 formula units, as a (111) film at -2% strain", "what_changes": "the number n", "about": "These values are gathered from the members' own records, and the series may have further members that aren't given here. A pair of members is compared in the methods that have both. The methods disagree on it if two put it in opposite orders, each by more than any stated margin, and it's otherwise too close to tell if one is within that margin. Signs are counted likewise. A percentage is null where the mean size is within the margin. Agreement between methods doesn't show that they're right.", "quantities": [{"quantity": "the tetragonal (P4₂/nmc) phase's energy over that of the polar phase in the film's named orientation, in meV per formula unit", "methods_and_checks": ["DFT, from structures that the learned potential PET-MAD proposed. Each semilocal functional has its own relaxations, and any other method is a single point on those of r²SCAN+rVV10. A film is a bulk cell, strained from its own composition's stress-free polar phase. This phase takes its lowest orientation on that plane in r²SCAN+rVV10, while the polar one that it's set against isn't turned. The other methods mostly keep that orientation, which needn't be their lowest. The nearest checks against measurements follow, for r²SCAN+rVV10. The tetragonal phase's energy over the monoclinic's at 0 K, against the heats of that change in hot HfO2 and ZrO2: 28% too high on 2 values (mark 30%); the change is 98% off. This missed our marks. Whether the dopants with which one lab found a high remanent polarisation (Y, La, Sr, Ba, Nd, Sm and Er) favour polar over monoclinic HfO2, at 6.25%, more than those with a low one (Al, Ga, In, Mg, Co and Ni): 42 of 42 pairs go the right way. This met our marks. The order within either group wasn't tested. Which way HfO2's phases move with more Y, Sr, Ba, Mg or Ce, against experiment: 5 of 6 go the right way. This met our marks. The wrong one is Mg's."], "members": [{"member": "n = 0 (Zr32O64)", "r²SCAN+rVV10": 8.3, "r²SCAN": 10.9, "PBEsol": 7.7, "LDA": -9.1, "HSE06": 11.9}, {"member": "n = 2 (Zr30Ce2O64)", "note": "Its own record lists a doubt. Of the Hf and Zr that could have eight bonds in the tetragonal cell, fewer keep them in r²SCAN (13%) than in r²SCAN+rVV10 (100%). So that cell has distorted there, and part of the difference between the functionals is one of structure.", "r²SCAN+rVV10": -0.9, "PBEsol": -2.6, "LDA": -21.5, "HSE06": 4.7}, {"member": "n = 4 (Zr28Ce4O64)", "r²SCAN+rVV10": -9.5, "r²SCAN": -4.3, "PBEsol": -12.3, "LDA": -33.2, "HSE06": -2.2}]}, {"quantity": "the best-oriented polar phase's energy over that of the polar phase in the film's named orientation, in meV per formula unit", "methods_and_checks": ["DFT, from structures that the learned potential PET-MAD proposed. Each semilocal functional has its own relaxations, and any other method is a single point on those of r²SCAN+rVV10. A film is a bulk cell, strained from its own composition's stress-free polar phase. This phase takes its lowest orientation on that plane in r²SCAN+rVV10, while the polar one that it's set against isn't turned. The other methods mostly keep that orientation, which needn't be their lowest. The nearest checks against measurements follow, for r²SCAN+rVV10. The tetragonal phase's energy over the monoclinic's at 0 K, against the heats of that change in hot HfO2 and ZrO2: 28% too high on 2 values (mark 30%); the change is 98% off. This missed our marks. Whether the dopants with which one lab found a high remanent polarisation (Y, La, Sr, Ba, Nd, Sm and Er) favour polar over monoclinic HfO2, at 6.25%, more than those with a low one (Al, Ga, In, Mg, Co and Ni): 42 of 42 pairs go the right way. This met our marks. The order within either group wasn't tested. Which way HfO2's phases move with more Y, Sr, Ba, Mg or Ce, against experiment: 5 of 6 go the right way. This met our marks. The wrong one is Mg's."], "members": [{"member": "n = 0 (Zr32O64)", "r²SCAN+rVV10": -0.4, "r²SCAN": -0.4, "PBEsol": -0.4, "LDA": -0.3, "HSE06": -0.4}, {"member": "n = 2 (Zr30Ce2O64)", "r²SCAN+rVV10": -0.3, "r²SCAN": -0.4, "PBEsol": -0.3, "LDA": -0.3, "HSE06": -0.3}, {"member": "n = 4 (Zr28Ce4O64)", "r²SCAN+rVV10": -0.4, "r²SCAN": -0.4, "PBEsol": -0.4, "LDA": -0.4, "HSE06": -0.4}], "agreement": {"margin": 2.0, "all methods": {"on_each_member's_sign": {"agree": 0, "disagree": 0, "too_close_to_tell": 3}, "on_each_pair's_order": {"agree": 0, "disagree": 0, "too_close_to_tell": 3}}, "r²SCAN against r²SCAN+rVV10": {"on_each_member's_sign": {"agree": 0, "disagree": 0, "too_close_to_tell": 3}, "on_each_pair's_order": {"agree": 0, "disagree": 0, "too_close_to_tell": 3}, "mean_difference": -0.0333, "mean_absolute_difference_as_percent_of_the_mean_size": null, "mean_absolute_difference_in_changes_between_members_as_percent_of_their_mean_size": null}, "PBEsol against r²SCAN+rVV10": {"on_each_member's_sign": {"agree": 0, "disagree": 0, "too_close_to_tell": 3}, "on_each_pair's_order": {"agree": 0, "disagree": 0, "too_close_to_tell": 3}, "mean_difference": 0.0, "mean_absolute_difference_as_percent_of_the_mean_size": null, "mean_absolute_difference_in_changes_between_members_as_percent_of_their_mean_size": null}, "LDA against r²SCAN+rVV10": {"on_each_member's_sign": {"agree": 0, "disagree": 0, "too_close_to_tell": 3}, "on_each_pair's_order": {"agree": 0, "disagree": 0, "too_close_to_tell": 3}, "mean_difference": 0.0333, "mean_absolute_difference_as_percent_of_the_mean_size": null, "mean_absolute_difference_in_changes_between_members_as_percent_of_their_mean_size": null}, "HSE06 against r²SCAN+rVV10": {"on_each_member's_sign": {"agree": 0, "disagree": 0, "too_close_to_tell": 3}, "on_each_pair's_order": {"agree": 0, "disagree": 0, "too_close_to_tell": 3}, "mean_difference": 0.0, "mean_absolute_difference_as_percent_of_the_mean_size": null, "mean_absolute_difference_in_changes_between_members_as_percent_of_their_mean_size": null}}}, {"quantity": "the polar phase's gap, in eV", "methods_and_checks": ["DFT, from structures that the learned potential PET-MAD proposed. Each semilocal functional has its own relaxations, and any other method is a single point on those of r²SCAN+rVV10. A film is a bulk cell, strained from its own composition's stress-free polar phase. The gap counts a defect's level. The nearest checks against measurements follow. The HSE06 gap, against a film of Hf0.5Zr0.5O2: 6% too high on 1 value (mark 10%). This met our marks."], "members": [{"member": "n = 0 (Zr32O64)", "r²SCAN+rVV10": 4.45, "r²SCAN": 4.44, "PBEsol": 3.9, "LDA": 3.94, "HSE06": 5.57}, {"member": "n = 2 (Zr30Ce2O64)", "r²SCAN+rVV10": 2.45, "r²SCAN": 2.4, "PBEsol": 2.16, "LDA": 2.22, "HSE06": 4.07}, {"member": "n = 4 (Zr28Ce4O64)", "r²SCAN+rVV10": 2.38, "r²SCAN": 2.34, "PBEsol": 2.1, "LDA": 2.16, "HSE06": 3.97}], "agreement": {"margin": 0.03, "all methods": {"on_each_member's_sign": {"agree": 3, "disagree": 0}, "on_each_pair's_order": {"agree": 3, "disagree": 0}}, "r²SCAN against r²SCAN+rVV10": {"on_each_member's_sign": {"agree": 3, "disagree": 0}, "on_each_pair's_order": {"agree": 3, "disagree": 0}, "mean_difference": -0.0333, "mean_absolute_difference_as_percent_of_the_mean_size": 1.1, "mean_absolute_difference_in_changes_between_members_as_percent_of_their_mean_size": 1.9}, "PBEsol against r²SCAN+rVV10": {"on_each_member's_sign": {"agree": 3, "disagree": 0}, "on_each_pair's_order": {"agree": 3, "disagree": 0}, "mean_difference": -0.373, "mean_absolute_difference_as_percent_of_the_mean_size": 12.1, "mean_absolute_difference_in_changes_between_members_as_percent_of_their_mean_size": 13.0}, "LDA against r²SCAN+rVV10": {"on_each_member's_sign": {"agree": 3, "disagree": 0}, "on_each_pair's_order": {"agree": 3, "disagree": 0}, "mean_difference": -0.32, "mean_absolute_difference_as_percent_of_the_mean_size": 10.3, "mean_absolute_difference_in_changes_between_members_as_percent_of_their_mean_size": 14.0}, "HSE06 against r²SCAN+rVV10": {"on_each_member's_sign": {"agree": 3, "disagree": 0}, "on_each_pair's_order": {"agree": 3, "disagree": 0}, "mean_difference": 1.44, "mean_absolute_difference_as_percent_of_the_mean_size": 46.7, "mean_absolute_difference_in_changes_between_members_as_percent_of_their_mean_size": 24.2}}}, {"quantity": "the barrier to uniform reversal by the tetragonal structure, in meV per formula unit", "methods_and_checks": ["DFT, from structures that the learned potential PET-MAD proposed. Each semilocal functional has its own relaxations, and any other method is a single point on those of r²SCAN+rVV10. A film is a bulk cell, strained from its own composition's stress-free polar phase. A barrier is its top over the starting state, so it leaves out the larger climb from any lower structure on the way. Barriers have no measured values. The nearest checks against measurements follow, for r²SCAN+rVV10. The steepest slope of a uniform reversal's energy against its polarisation, on the route where it's least, against the coercive fields along c of (111) HfO2 films with Ce, Y or Zr: 7.7 times as large on 5 values (mark 50%). This missed our marks. Films switch by nuclei and moving walls."], "members": [{"member": "n = 0 (Zr32O64)", "r²SCAN+rVV10": 34.4, "r²SCAN": 31.0, "PBEsol": 33.0, "LDA": 32.2, "HSE06": 29.2}, {"member": "n = 2 (Zr30Ce2O64)", "note": "Its own record lists a doubt. In r²SCAN the band by the tetragonal structure settled on another way than in r²SCAN+rVV10, so its top (37.5 meV per formula unit) isn't counted as this route's barrier.", "r²SCAN+rVV10": 32.2, "PBEsol": 29.8, "LDA": 29.3, "HSE06": 27.6}, {"member": "n = 4 (Zr28Ce4O64)", "r²SCAN+rVV10": 23.6, "r²SCAN": 21.7, "PBEsol": 21.1, "LDA": 20.5, "HSE06": 19.9}], "agreement": {"margin": 2.0, "all methods": {"on_each_member's_sign": {"agree": 3, "disagree": 0}, "on_each_pair's_order": {"agree": 2, "disagree": 0, "too_close_to_tell": 1}}, "PBEsol against r²SCAN+rVV10": {"on_each_member's_sign": {"agree": 3, "disagree": 0}, "on_each_pair's_order": {"agree": 3, "disagree": 0}, "mean_difference": -2.1, "mean_absolute_difference_as_percent_of_the_mean_size": 7.0, "mean_absolute_difference_in_changes_between_members_as_percent_of_their_mean_size": 10.2}, "LDA against r²SCAN+rVV10": {"on_each_member's_sign": {"agree": 3, "disagree": 0}, "on_each_pair's_order": {"agree": 3, "disagree": 0}, "mean_difference": -2.73, "mean_absolute_difference_as_percent_of_the_mean_size": 9.1, "mean_absolute_difference_in_changes_between_members_as_percent_of_their_mean_size": 8.3}, "HSE06 against r²SCAN+rVV10": {"on_each_member's_sign": {"agree": 3, "disagree": 0}, "on_each_pair's_order": {"agree": 2, "disagree": 0, "too_close_to_tell": 1}, "mean_difference": -4.5, "mean_absolute_difference_as_percent_of_the_mean_size": 15.0, "mean_absolute_difference_in_changes_between_members_as_percent_of_their_mean_size": 13.9}, "r²SCAN against r²SCAN+rVV10": {"on_each_member's_sign": {"agree": 2, "disagree": 0}, "on_each_pair's_order": {"agree": 1, "disagree": 0}, "mean_difference": -2.65, "mean_absolute_difference_as_percent_of_the_mean_size": 9.1, "mean_absolute_difference_in_changes_between_members_as_percent_of_their_mean_size": 13.9}}}, {"quantity": "the barrier to uniform reversal across the cation planes, in meV per formula unit", "methods_and_checks": ["DFT, from structures that the learned potential PET-MAD proposed. Each semilocal functional has its own relaxations, and any other method is a single point on those of r²SCAN+rVV10. A film is a bulk cell, strained from its own composition's stress-free polar phase. A barrier is its top over the starting state, so it leaves out the larger climb from any lower structure on the way. Barriers have no measured values. The nearest checks against measurements follow, for r²SCAN+rVV10. The steepest slope of a uniform reversal's energy against its polarisation, on the route where it's least, against the coercive fields along c of (111) HfO2 films with Ce, Y or Zr: 7.7 times as large on 5 values (mark 50%). This missed our marks. Films switch by nuclei and moving walls."], "members": [{"member": "n = 0 (Zr32O64)", "r²SCAN+rVV10": 112.6, "r²SCAN": 126.2, "PBEsol": 119.5, "LDA": 115.5, "HSE06": 147.1}, {"member": "n = 2 (Zr30Ce2O64)", "r²SCAN+rVV10": 114.9, "r²SCAN": 128.7, "PBEsol": 120.2, "LDA": 115.7, "HSE06": 149.1}, {"member": "n = 4 (Zr28Ce4O64)", "r²SCAN+rVV10": 118.2, "r²SCAN": 131.7, "PBEsol": 125.7, "LDA": 124.1, "HSE06": 151.8}], "agreement": {"margin": 2.0, "all methods": {"on_each_member's_sign": {"agree": 3, "disagree": 0}, "on_each_pair's_order": {"agree": 2, "disagree": 0, "too_close_to_tell": 1}}, "r²SCAN against r²SCAN+rVV10": {"on_each_member's_sign": {"agree": 3, "disagree": 0}, "on_each_pair's_order": {"agree": 3, "disagree": 0}, "mean_difference": 13.6, "mean_absolute_difference_as_percent_of_the_mean_size": 11.8, "mean_absolute_difference_in_changes_between_members_as_percent_of_their_mean_size": 5.4}, "PBEsol against r²SCAN+rVV10": {"on_each_member's_sign": {"agree": 3, "disagree": 0}, "on_each_pair's_order": {"agree": 2, "disagree": 0, "too_close_to_tell": 1}, "mean_difference": 6.57, "mean_absolute_difference_as_percent_of_the_mean_size": 5.7, "mean_absolute_difference_in_changes_between_members_as_percent_of_their_mean_size": 39.3}, "LDA against r²SCAN+rVV10": {"on_each_member's_sign": {"agree": 3, "disagree": 0}, "on_each_pair's_order": {"agree": 2, "disagree": 0, "too_close_to_tell": 1}, "mean_difference": 3.2, "mean_absolute_difference_as_percent_of_the_mean_size": 2.8, "mean_absolute_difference_in_changes_between_members_as_percent_of_their_mean_size": 91.1}, "HSE06 against r²SCAN+rVV10": {"on_each_member's_sign": {"agree": 3, "disagree": 0}, "on_each_pair's_order": {"agree": 2, "disagree": 0, "too_close_to_tell": 1}, "mean_difference": 34.1, "mean_absolute_difference_as_percent_of_the_mean_size": 29.6, "mean_absolute_difference_in_changes_between_members_as_percent_of_their_mean_size": 16.1}}}, {"quantity": "the barrier on the lowest free path found, in meV per formula unit", "methods_and_checks": ["DFT, from structures that the learned potential PET-MAD proposed. Each semilocal functional has its own relaxations, and any other method is a single point on those of r²SCAN+rVV10. A film is a bulk cell, strained from its own composition's stress-free polar phase. A barrier is its top over the starting state, so it leaves out the larger climb from any lower structure on the way. On a free path the rows of atoms needn't reverse in step, so its barrier depends on the cell's size. The main method is r²SCAN+rVV10. The other methods have only the saddle that is highest in the main one. Barriers have no measured values. The nearest checks against measurements follow, for r²SCAN+rVV10. The steepest slope of a uniform reversal's energy against its polarisation, on the route where it's least, against the coercive fields along c of (111) HfO2 films with Ce, Y or Zr: 7.7 times as large on 5 values (mark 50%). This missed our marks. Films switch by nuclei and moving walls."], "members": [{"member": "n = 0 (Zr32O64)", "r²SCAN+rVV10": 24.1, "r²SCAN": 25.2, "PBEsol": 22.7, "LDA": 24.8, "HSE06": 28.8}, {"member": "n = 2 (Zr30Ce2O64)", "r²SCAN+rVV10": 16.8, "r²SCAN": 15.7, "PBEsol": 14.6, "LDA": 11.1, "HSE06": 14.9}, {"member": "n = 4 (Zr28Ce4O64)", "r²SCAN+rVV10": 9.0, "r²SCAN": 8.8, "PBEsol": 6.5, "LDA": 2.4, "HSE06": 8.1}], "agreement": {"margin": 2.0, "all methods": {"on_each_member's_sign": {"agree": 3, "disagree": 0}, "on_each_pair's_order": {"agree": 3, "disagree": 0}}, "r²SCAN against r²SCAN+rVV10": {"on_each_member's_sign": {"agree": 3, "disagree": 0}, "on_each_pair's_order": {"agree": 3, "disagree": 0}, "mean_difference": -0.0667, "mean_absolute_difference_as_percent_of_the_mean_size": 4.8, "mean_absolute_difference_in_changes_between_members_as_percent_of_their_mean_size": 14.6}, "PBEsol against r²SCAN+rVV10": {"on_each_member's_sign": {"agree": 3, "disagree": 0}, "on_each_pair's_order": {"agree": 3, "disagree": 0}, "mean_difference": -2.03, "mean_absolute_difference_as_percent_of_the_mean_size": 12.2, "mean_absolute_difference_in_changes_between_members_as_percent_of_their_mean_size": 7.3}, "LDA against r²SCAN+rVV10": {"on_each_member's_sign": {"agree": 3, "disagree": 0}, "on_each_pair's_order": {"agree": 3, "disagree": 0}, "mean_difference": -3.87, "mean_absolute_difference_as_percent_of_the_mean_size": 26.1, "mean_absolute_difference_in_changes_between_members_as_percent_of_their_mean_size": 48.3}, "HSE06 against r²SCAN+rVV10": {"on_each_member's_sign": {"agree": 3, "disagree": 0}, "on_each_pair's_order": {"agree": 3, "disagree": 0}, "mean_difference": 0.633, "mean_absolute_difference_as_percent_of_the_mean_size": 15.0, "mean_absolute_difference_in_changes_between_members_as_percent_of_their_mean_size": 43.7}}}, {"quantity": "the polarisation that reverses by the tetragonal structure, in μC/cm²", "methods_and_checks": ["DFT, from structures that the learned potential PET-MAD proposed. Each semilocal functional has its own relaxations, and any other method is a single point on those of r²SCAN+rVV10. A film is a bulk cell, strained from its own composition's stress-free polar phase. The nearest checks against measurements follow, for r²SCAN+rVV10. The polarisation by the tetragonal route, against spontaneous ones inferred from Y-doped HfO2 films: 12% off on 3 values (mark 20%). This met our marks. That polarisation, against √3 times the remanent one of (111) HfO2 films with Ce, Y or Zr: 2.1 times as large on 5 values (mark 20%); the changes are 46% off; 2 of 2 go the right way. This missed our marks. A remanent value counts only the part of a film that is polar and switches."], "members": [{"member": "n = 0 (Zr32O64)", "r²SCAN+rVV10": 58.1, "r²SCAN": 56.1, "PBEsol": 58.6, "LDA": 60.5}, {"member": "n = 2 (Zr30Ce2O64)", "r²SCAN+rVV10": 55.0, "r²SCAN": 52.8, "PBEsol": 55.1, "LDA": 56.9}, {"member": "n = 4 (Zr28Ce4O64)", "r²SCAN+rVV10": 51.2, "r²SCAN": 48.7, "PBEsol": 50.6, "LDA": 51.4}], "agreement": {"margin": 0.3, "all methods": {"on_each_member's_sign": {"agree": 3, "disagree": 0}, "on_each_pair's_order": {"agree": 3, "disagree": 0}}, "r²SCAN against r²SCAN+rVV10": {"on_each_member's_sign": {"agree": 3, "disagree": 0}, "on_each_pair's_order": {"agree": 3, "disagree": 0}, "mean_difference": -2.23, "mean_absolute_difference_as_percent_of_the_mean_size": 4.1, "mean_absolute_difference_in_changes_between_members_as_percent_of_their_mean_size": 7.2}, "PBEsol against r²SCAN+rVV10": {"on_each_member's_sign": {"agree": 3, "disagree": 0}, "on_each_pair's_order": {"agree": 3, "disagree": 0}, "mean_difference": 0.0, "mean_absolute_difference_as_percent_of_the_mean_size": 0.7, "mean_absolute_difference_in_changes_between_members_as_percent_of_their_mean_size": 15.9}, "LDA against r²SCAN+rVV10": {"on_each_member's_sign": {"agree": 3, "disagree": 0}, "on_each_pair's_order": {"agree": 3, "disagree": 0}, "mean_difference": 1.5, "mean_absolute_difference_as_percent_of_the_mean_size": 2.7, "mean_absolute_difference_in_changes_between_members_as_percent_of_their_mean_size": 31.9}}}, {"quantity": "the polarisation that reverses across the cation planes, in μC/cm²", "methods_and_checks": ["DFT, from structures that the learned potential PET-MAD proposed. Each semilocal functional has its own relaxations, and any other method is a single point on those of r²SCAN+rVV10. A film is a bulk cell, strained from its own composition's stress-free polar phase. The nearest checks against measurements follow, for r²SCAN+rVV10. The polarisation by the tetragonal route, against spontaneous ones inferred from Y-doped HfO2 films: 12% off on 3 values (mark 20%). This met our marks. That polarisation, against √3 times the remanent one of (111) HfO2 films with Ce, Y or Zr: 2.1 times as large on 5 values (mark 20%); the changes are 46% off; 2 of 2 go the right way. This missed our marks. A remanent value counts only the part of a film that is polar and switches."], "members": [{"member": "n = 0 (Zr32O64)", "r²SCAN+rVV10": 64.1, "r²SCAN": 65.4, "PBEsol": 64.1, "LDA": 64.1}, {"member": "n = 2 (Zr30Ce2O64)", "r²SCAN+rVV10": 66.0, "r²SCAN": 67.6, "PBEsol": 66.5, "LDA": 66.6}, {"member": "n = 4 (Zr28Ce4O64)", "r²SCAN+rVV10": 69.2, "r²SCAN": 70.9, "PBEsol": 70.3, "LDA": 71.4}], "agreement": {"margin": 0.3, "all methods": {"on_each_member's_sign": {"agree": 3, "disagree": 0}, "on_each_pair's_order": {"agree": 3, "disagree": 0}}, "r²SCAN against r²SCAN+rVV10": {"on_each_member's_sign": {"agree": 3, "disagree": 0}, "on_each_pair's_order": {"agree": 3, "disagree": 0}, "mean_difference": 1.53, "mean_absolute_difference_as_percent_of_the_mean_size": 2.3, "mean_absolute_difference_in_changes_between_members_as_percent_of_their_mean_size": 7.8}, "PBEsol against r²SCAN+rVV10": {"on_each_member's_sign": {"agree": 3, "disagree": 0}, "on_each_pair's_order": {"agree": 3, "disagree": 0}, "mean_difference": 0.533, "mean_absolute_difference_as_percent_of_the_mean_size": 0.8, "mean_absolute_difference_in_changes_between_members_as_percent_of_their_mean_size": 21.6}, "LDA against r²SCAN+rVV10": {"on_each_member's_sign": {"agree": 3, "disagree": 0}, "on_each_pair's_order": {"agree": 3, "disagree": 0}, "mean_difference": 0.933, "mean_absolute_difference_as_percent_of_the_mean_size": 1.4, "mean_absolute_difference_in_changes_between_members_as_percent_of_their_mean_size": 43.1}}}]}